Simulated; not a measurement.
{"formula": "MnVO3", "space_group": "Pnma", "property": "relaxed structure and formation energy", "method": {"name": "r²SCAN+U (U = 1.7 eV on Mn and 1 eV on V)", "program": "dft", "known_error": "On oxides and halides with a U in our tests, it missed measured formation enthalpies by 0.03 eV per atom and volumes by 1% on average. Its competing phases and elements may have used any of our builds. Put on one zero, their energies agreed within 0.13 meV per atom in nine of ten, but about one magnetic run in fifty ended in another state."}, "notes": ["A learned potential took the relaxation's first steps, and DFT finished it. No distortion of lower symmetry was looked for, except any that an order of spins or orbitals brings, so the crystal may be unstable against one.", "The hull is built from a list of measured and predicted phases of these elements, in the same method. Most of those were relaxed by a learned potential and then loosely by DFT, which in a few left the potential's cell as it was.", "The energies of the metals with a U, and of O₂, F₂ and Cl₂, each have a shift that is fitted to measured formation enthalpies.", "A label such as O1 counts that element's sites, in the structure's order.", "The formation energy is relative to Mn's fitted energy, V's fitted energy and O₂'s fitted energy.", "A real form can lie above another if it is made at high pressure or temperature. DFT can also misrank two forms, as r²SCAN puts rutile above anatase, and hcp Co above bcc.", "In our tests on oxides, the gap in r²SCAN with a U missed measured ones by 0.5 eV on average, and was about as often too wide as too narrow.", "r²SCAN+U can choose the wrong magnetic order, or give one to a crystal that really has none."], "caution": "Some of these results are doubtful; see the notes after them.", "structure": {"cell": {"a": 5.212, "b": 7.501, "c": 5.118}, "sites": [["Mn", "4c", 0.0483, 0.25, 0.4932], ["V", "4a", 0, 0, 0], ["O", "4c", 0.4509, 0.25, 0.61], ["O", "8d", 0.2023, 0.5574, 0.6798]], "relaxed_in": "r²SCAN+U (U = 1.7 eV on Mn and 1 eV on V)", "before_relaxation": {"source": "a calculated one from the Materials Project", "space_group": "Pnma", "cell": {"a": 5.315, "b": 7.602, "c": 5.191}, "sites": [["Mn", "4c", 0.0516, 0.25, 0.4913], ["V", "4a", 0, 0, 0], ["O", "4c", 0.4515, 0.25, 0.6137], ["O", "8d", 0.2045, 0.5593, 0.6833]]}}, "values": {"formation_energy_eV_per_atom": -2.285, "energy_above_hull_meV_per_atom": 57, "band_gap_eV": 0.42, "gap_is_direct": true, "least_direct_gap_eV": 0.42, "density_g_per_cm3": 5.11, "volume_Å3_per_atom": 10.0, "magnetic_order": "antiferromagnetic", "kind_of_order_is_decided_in_this_method": true, "net_moment_μB_per_formula_unit": 0.0, "dimensions_of_bonding": 3, "is_polar": false, "nearest_neighbours_Å": {"V–O": 1.85, "Mn–O": 2.09}, "neighbours": {"Mn": "8 O (4 at 2.09 to 2.18 and 4 at 2.52 to 2.62 Å) [2 more O at 3.13 to 3.17 Å]", "V": "6 O (2 at 1.85, 2 at 1.97 and 2 at 2.00 Å) [VO₆ octahedron]", "O1": "2 V at 1.97 Å and 2 Mn at 2.09 and 2.18 Å", "O2": "2 V at 1.85 and 2.00 Å and 3 Mn (1 at 2.14, 1 at 2.52 and 1 at 2.62 Å)"}, "shortest_distances_of_other_pairs_Å": {"Mn–V": 3.01, "Mn–Mn": 3.6, "V–V": 3.65}, "lowest_mixture_of_other_formulas": [{"formula": "Mn3V2O8", "space_group": "Cmce", "share_of_atoms": 0.65, "formation_energy_eV_per_atom": -2.3, "structure_is_from": "the Materials Project"}, {"formula": "MnV2O4", "space_group": "I4_1/a", "share_of_atoms": 0.35, "formation_energy_eV_per_atom": -2.418, "structure_is_from": "the Materials Project"}], "energy_above_that_mixture_meV_per_atom": 57}, "measured": ["The measured magnetic order of its Mn atoms is antiferromagnetic, either a helix or a spin-density wave, at 1.7 K, by neutron diffraction, on a powder (Markkula et al., Physical Review B, 2011).", "The measured Néel temperature of its Mn atoms is 46.3 K, by neutron diffraction, on a powder (Markkula et al., Physical Review B, 2011).", "The measured Weiss temperature is −154 K, fitted between 120 and 200 K, from the magnetic susceptibility, on a polycrystal (Markkula et al., Physical Review B, 2011).", "A real order can be non-collinear, or repeat over a longer distance than any of the few arrangements that are calculated."], "notes_on_the_results": {"notes": ["Through its 8 O, Mn shares faces with 2 V, edges with 4 Mn and 4 V, and corners with 6 Mn and 2 V. Through its 6 O, V shares faces with 2 Mn, edges with 4 Mn, and corners with 2 Mn and 6 V (V–O–V 143°).", "Another structure of this formula, one from OQMD in space group P-1, lies 46 meV per atom below the crystal. That structure has a formation energy of −2.331 eV per atom and 10.6 Å³ per atom, and is listed with 10 atoms in its primitive cell. On its own mesh of k-points, that structure's gap is 1.4 eV in r²SCAN+U (a full calculation may find another magnetic order, and a gap that differs by about 1 eV).", "The relaxed crystal is itself among the listed phases, one from the Materials Project, and the Materials Project or the COD lists a sample in its space group.", "In its magnetic order, a distortion shifts atoms by up to 0.07 Å, which is averaged out in the structure that is given. Before that averaging, Mn has 8 O at 2.09 to 2.71 Å; V has 6 O at 1.82 to 2.03 Å.", "Occupations of the d shells' natural orbitals, out of 1 for each spin, with U = 1.7 eV on Mn and 1 eV on V: Mn, majority 1.00, 0.99 × 3, 0.97 and minority 0.09, 0.07, 0.05, 0.04, 0.03; V, majority 0.96, 0.36, 0.28, 0.27, 0.25 and minority 0.31, 0.27, 0.19, 0.17, 0.13.", "The electrons with a U may settle in several states, and this is the lowest that a search found in this cell.", "The band gap is direct, at the zone-boundary point k = (0, 0.5, 0). The conduction bands are as low at Γ, to within 0.01 eV. Here k is in the reciprocal axes of the conventional cell."]}, "run_times": {"relaxation_and_ground_state": ["r²SCAN+U single point, 6 runs (20 atoms, spin-polarised): from 10 s (24 k-points, light settings) to 34 s (75 k-points) on 4 vCPUs (AMD EPYC), summing to 2.2 min.", "r²SCAN+U single point, 54 runs (spin-polarised): from 8 s to 48 s (both of those: 20 atoms, 150 k-points, light settings) on 16 vCPUs, summing to 23 min.", "r²SCAN+U search for the lowest filling of the orbitals, 3 runs (20 atoms, 18 k-points, spin-polarised, light settings): 19 s to 6.2 min each on 4 vCPUs (AMD EPYC), summing to 8.8 min.", "r²SCAN+U relaxation, 6 runs (20 atoms, spin-polarised): from 22 s (96 k-points, 6 steps) to 84 s (200 k-points, 10 steps) on 16 vCPUs (AMD EPYC), summing to 4.2 min.", "r²SCAN+U single point with band energies, 2 runs (20 atoms, 200 k-points, spin-polarised): 26 s (bands at 10 k-points) and 54 s (bands at 191 k-points) on 16 vCPUs (AMD EPYC).", "Together these used 8.3 vCPU-hours."]}}